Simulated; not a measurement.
{"formula": "K2NiF6", "space_group": "Fm-3m", "property": "infrared spectrum", "method": {"name": "r²SCAN+U (U = 2.4 eV on Ni), from the harmonic vibrations at Γ and the Born charges", "program": "dft", "known_error": "In our tests of r²SCAN on 200 measured infrared and Raman lines of 41 crystals, half of the frequencies were within 1.6% and nine in ten within 7%, soft ones worst, but no intensity was compared with a measurement."}, "notes": ["By symmetry, the optical modes are A1g + Eg + 2T2g, seen in Raman spectra alone; 3T1u, seen in infrared spectra alone; and T1g + T2u, seen in neither.", "Only a few kinds of bond are examined in naming a mode's motion, so it may also stretch others.", "The lines are at their harmonic, transverse frequencies. Stability away from Γ wasn't calculated. Intensities are areas, averaged over directions and for a mole of the formula as it's written. A relative one has the largest as 100, and is null where symmetry forbids the line. Only the main shares of the kinetic energy are given.", "The remaining notes are on the crystal's structure and ground state.", "In a compound of low-spin Fe, Co or Ni without moments, the gap in r²SCAN+U can be too wide as well as too narrow."], "structure": {"cell": {"a": 8.041}, "sites": [["K", "8c", 0.25, 0.25, 0.25], ["Ni", "4a", 0, 0, 0], ["F", "24e", 0.221, 0, 0]], "relaxed_in": "r²SCAN+U (U = 2.4 eV on Ni)", "starting_structure": "a calculated one from the Materials Project"}, "values": {"infrared_active_lines": 3, "strongest_line_cm-1": 655, "its_intensity_km_per_mol": 734, "total_intensity_km_per_mol": 1053, "highest_polar_longitudinal_frequency_cm-1": 688, "lines": [{"frequency_cm-1": 83, "symmetry": "T1g", "relative_intensity": null, "raman_active": false, "kinetic_energy": "F 100%", "motion": "turns NiF₆ groups"}, {"frequency_cm-1": 127, "symmetry": "T2g", "relative_intensity": null, "raman_active": true, "kinetic_energy": "K 100%"}, {"frequency_cm-1": 129, "symmetry": "T1u", "relative_intensity": 40, "raman_active": false, "kinetic_energy": "K 69%, F 20%"}, {"frequency_cm-1": 259, "symmetry": "T2u", "relative_intensity": null, "raman_active": false, "kinetic_energy": "F 100%", "motion": "bends NiF₆ groups"}, {"frequency_cm-1": 307, "symmetry": "T2g", "relative_intensity": null, "raman_active": true, "kinetic_energy": "F 100%", "motion": "bends NiF₆ groups"}, {"frequency_cm-1": 354, "symmetry": "T1u", "relative_intensity": 3, "raman_active": false, "kinetic_energy": "F 82%, Ni 18%", "motion": "bends NiF₆ groups"}, {"frequency_cm-1": 525, "symmetry": "Eg", "relative_intensity": null, "raman_active": true, "kinetic_energy": "F 100%", "motion": "stretches Ni–F antisymmetrically"}, {"frequency_cm-1": 577, "symmetry": "A1g", "relative_intensity": null, "raman_active": true, "kinetic_energy": "F 100%", "motion": "stretches Ni–F symmetrically"}, {"frequency_cm-1": 655, "symmetry": "T1u", "relative_intensity": 100, "raman_active": false, "kinetic_energy": "F 53%, Ni 47%", "motion": "stretches Ni–F antisymmetrically"}]}, "ground_state": {"method": "r²SCAN+U", "program": "dft", "energy_above_hull_meV_per_atom": 0, "magnetic_order": "none"}, "notes_on_the_results": {"notes": ["The Born charges, as means over directions and each element's atoms, are 1.17 for K, 2.10 for Ni and −0.74 for F. A line's dipole needn't follow from the mean Born charges, since their principal values run from −1.25 to −0.49 for F. A flat surface's strongest phonon polariton, at which the permittivity is −1, lies at 678 cm⁻¹."]}, "run_times": {"this_property": ["r²SCAN+U DFPT Γ-point phonons, permittivity and Born charges with their ground state (9 atoms, 5×5×5 k-mesh, further k-points of its own for the field's response): 22 s on 16 vCPUs (AMD EPYC)."]}}